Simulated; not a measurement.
{"formula": "ThRhSb", "space_group": "F-43m", "property": "lattice thermal conductivity", "of": {"temperature_K": 300}, "method": {"name": "the phonons' Boltzmann equation with three-phonon, four-phonon and isotope scattering, and wave-like tunnelling between branches, on forces from r²SCAN+rVV10", "program": "The DFT code, phono3py 4.13 and FourPhonon 1.3, with our own scripts for the force constants", "known_error": "In our test of r²SCAN near 300 K on 44 crystals that are bonded in three dimensions, it lay typically 13% above single crystals' measured values and 50% above polycrystals', and one in ten was off by a factor of 2."}, "notes": ["The crystal is taken as perfectly ordered, and any mixing of its elements on one kind of site, as in a solid solution, would usually lower the conductivity, and greatly if their masses differ widely.", "The conductivity is a mean over directions, for the perfect lattice as it is at 0 K, whether or not that survives to this temperature.", "The force constants were fitted to the forces in 78 randomly displaced supercells, with Born charges found by perturbation theory with r²SCAN.", "The strongest bonds set the cubic forces' share, which says little of a loosely held atom.", "The carriers' medians are weighted by the heat that each mode carries, and that of the free path needn't be the product of the other two. These medians follow whichever modes still carry the heat, so more scattering can raise them.", "Branches are counted from the lowest at each wavevector.", "The phonons' mesh has 4,913 wavevectors, and a listed mode's share of the heat is that of all its equivalent wavevectors together. The modes nearest Γ also stand for the longer waves that the mesh misses, so their shares, and those of the lowest frequencies, depend on the mesh.", "Tunnelling between branches is in the conductivity, and is left out of the shares of the heat and of the medians.", "Wavevectors q are in the reciprocal axes of the conventional cell.", "The vibrations are calculated without spin–orbit coupling, which can shift them with such heavy atoms.", "The remaining notes are on the crystal's structure and ground state.", "Without spin–orbit coupling, a narrow gap in r²SCAN+rVV10 of a compound of Sb, Te, Hg or Tl can be too wide as well as too narrow."], "structure": {"cell": {"a": 6.679}, "sites": [["Th", "4a", 0, 0, 0], ["Rh", "4c", 0.25, 0.25, 0.25], ["Sb", "4b", 0.5, 0.5, 0.5]], "relaxed_in": "r²SCAN+rVV10", "starting_structure": "a calculated one from the Materials Project"}, "values": {"conductivity_W_per_m_K": 4.2, "isotopically_pure_conductivity_W_per_m_K": 4.2, "conductivity_in_100_nm_grains_W_per_m_K": 3.2, "frequency_below_which_heat_is_carried_in_100_nm_grains_cm-1": {"50%": 74, "90%": 120}, "percent_of_heat_by_the_lowest_three_branches_in_100_nm_grains": 73, "lattice_thermal_diffusivity_mm2_per_s": 2.6, "isochoric_heat_capacity_MJ_per_m3_K": 1.62, "heat_carriers": {"median_free_path_nm": 18, "median_speed_km_per_s": 2.0, "median_lifetime_ps": 8.5, "percent_of_heat_capacity_that_carries_half_the_heat": 3.4}, "frequency_below_which_heat_is_carried_cm-1": {"50%": 65, "90%": 117}, "percent_of_heat_by_frequency_cm-1": {"0 to 20": 5, "20 to 40": 19, "40 to 60": 22, "60 to 80": 15, "80 to 100": 13, "100 to 120": 18, "120 to 140": 4, "over 140": 4}, "percent_of_heat_by_branch": {"1": 15, "2": 23, "3": 40, "4": 4, "5": 11, "6": 3, "7 to 9": 4}, "modes_that_carry_the_most_heat": [{"branch": 3, "at": "q = (2/17, 0, 0)", "equivalent_wavevectors": 6, "frequency_cm-1": 27, "speed_km_per_s": 4.5, "lifetime_ps": 66, "percent_of_heat": 3.7}, {"branch": 3, "at": "q = (3/17, 1/17, 1/17)", "equivalent_wavevectors": 24, "frequency_cm-1": 42, "speed_km_per_s": 4.2, "lifetime_ps": 23, "percent_of_heat": 3.4}, {"branch": 2, "at": "q = (2/17, 2/17, 0)", "equivalent_wavevectors": 12, "frequency_cm-1": 21, "speed_km_per_s": 2.5, "lifetime_ps": 94, "percent_of_heat": 2.7}, {"branch": 3, "at": "q = (1/17, 1/17, 1/17)", "equivalent_wavevectors": 8, "frequency_cm-1": 21, "speed_km_per_s": 4.1, "lifetime_ps": 38, "percent_of_heat": 2.5}, {"branch": 3, "at": "q = (2/17, 2/17, 0)", "equivalent_wavevectors": 12, "frequency_cm-1": 35, "speed_km_per_s": 4.1, "lifetime_ps": 22, "percent_of_heat": 1.6}, {"branch": 3, "at": "q = (5/17, 3/17, 1/17)", "equivalent_wavevectors": 48, "frequency_cm-1": 70, "speed_km_per_s": 3.5, "lifetime_ps": 9.2, "percent_of_heat": 1.6}, {"branch": 2, "at": "q = (1/17, 1/17, 1/17)", "equivalent_wavevectors": 8, "frequency_cm-1": 12, "speed_km_per_s": 2.4, "lifetime_ps": 67, "percent_of_heat": 1.5}, {"branch": 1, "at": "q = (1/17, 1/17, 1/17)", "equivalent_wavevectors": 8, "frequency_cm-1": 12, "speed_km_per_s": 2.4, "lifetime_ps": 67, "percent_of_heat": 1.5}], "heat_capacity_weighted_anharmonic_linewidth_percent_of_frequency": 1.5, "cubic_forces_at_classical_thermal_displacements_percent_of_harmonic": 14, "four_phonon_percent_of_heat_carrying_phonons_scattering": 12, "tunnelling_percent_of_conductivity": 2}, "ground_state": {"method": "r²SCAN+rVV10", "program": "dft", "energy_above_hull_meV_per_atom": 0, "magnetic_order": "none"}, "notes_on_the_results": {"notes": ["The conductivity would be 16% higher without four-phonon scattering, and 1% lower in the relaxation-time approximation.", "Our own correction for the longest sound waves, which phono3py's mesh samples poorly, gives 6% of the conductivity.", "The grains' walls are taken to scatter every phonon. The conductivity in grains includes 0.10 W/(m K) of tunnelling, which was calculated again with the walls' scattering added to the modes' widths.", "By the fitted force constants, the lowest optical mode at Γ is 121 cm⁻¹, with 74% of its kinetic energy on Rh and 21% on Sb; and the lowest mode of the waves that double the cell, at X, is 73 cm⁻¹, moving the atoms mostly across the wavevector, with 61% of its kinetic energy on Th, 21% on Sb and 18% on Rh. A mode can be low because its atoms are heavy, so these shares needn't show which atom is held most loosely.", "A separate calculation of its harmonic spectrum, by frozen waves, found no imaginary mode at its own wavevectors."]}, "run_times": {"this_property": ["Drawing of randomly displaced supercells: 1 s on 4 vCPUs (AMD EPYC).", "r²SCAN+rVV10 single point, 58 runs: from 12 s (18 atoms, 12 k-points) to 33 s (21 atoms, 16 k-points) on 4 vCPUs (AMD EPYC), summing to 26 min.", "r²SCAN+rVV10 single point, 24 runs: from 12 s (30 atoms, 12 k-points) to 32 s (30 atoms, 30 k-points) on 16 vCPUs (AMD EPYC), summing to 6.3 min.", "r²SCAN DFPT permittivity and Born charges with their ground state (3 atoms, 7×7×7 k-mesh, further k-points of its own for the field's response): 23 s on 4 vCPUs (AMD EPYC).", "phono3py and FourPhonon, phonon Boltzmann transport with three-phonon scattering and randomly sampled four-phonon processes, after a fit of force constants to given forces (3 atoms, 4,913 three-phonon q-points): 78 s on 16 vCPUs (AMD EPYC).", "Together these used 3.8 vCPU-hours."]}}